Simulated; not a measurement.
{"formula": "Mg11Ni4In9", "space_group": "Cmmm", "property": "electric field gradients and quadrupole couplings", "method": {"name": "r²SCAN", "program": "our DFT code", "known_error": "In our tests on 74 crystals, 83 quadrupole couplings of various elements lay typically 10% from the measured ones, and within 25% four times in five, though small ones can be far off."}, "notes": ["The gradients are for atoms at rest. Vzz is the tensor's principal value of largest size. A coupling is the size of eQVzz/h, for the isotope's tabulated quadrupole moment Q (Stone, IAEA, INDC(NDS)-0833, 2021). A site's number counts its element's sites in the structure's order.", "Spin–orbit coupling is left out, which can move the gradients at and beside In. In our tests it moved some heavy elements' by next to nothing, and Bi's in Bi₂Se₃ by over half.", "The gradient at Ni is less sure than the known error says. In our repeats of gradients over 0.3 × 10²¹ V/m² that passed our other checks, our DFT code's and VASP's sizes differed by over a quarter at 17 of 48 sites of Ni and 12 of 44 of Ir, against 4% of all others."], "caution": "Some of these results are doubtful; see the notes after them.", "values": {"sites": {"Mg1": {"Vzz_1e21_V_per_m2": 0.33, "asymmetry": 0.74, "isotope": "25Mg", "quadrupole_coupling_size_MHz": 1.6, "highest_NQR_line_MHz": 0.442}, "Mg2": {"Vzz_1e21_V_per_m2": 1.72, "asymmetry": 0.13, "isotope": "25Mg", "quadrupole_coupling_size_MHz": 8.26, "highest_NQR_line_MHz": 2.47}, "Mg3": {"Vzz_1e21_V_per_m2": 0.5, "asymmetry": 0.59, "isotope": "25Mg", "quadrupole_coupling_size_MHz": 2.4, "highest_NQR_line_MHz": 0.68}, "Mg4": {"Vzz_1e21_V_per_m2": 1.62, "asymmetry": 0.24, "isotope": "25Mg", "quadrupole_coupling_size_MHz": 7.79, "highest_NQR_line_MHz": 2.31}, "Mg5": {"Vzz_1e21_V_per_m2": 0.64, "asymmetry": 0.22, "isotope": "25Mg", "quadrupole_coupling_size_MHz": 3.09, "highest_NQR_line_MHz": 0.917}, "Ni": {"Vzz_1e21_V_per_m2": 0.75, "asymmetry": 0.27, "isotope": "61Ni", "quadrupole_coupling_size_MHz": 2.93, "highest_NQR_line_MHz": 1.48}, "In1": {"Vzz_1e21_V_per_m2": 21.0, "asymmetry": 0.01, "Vzz_axis": "along c", "isotope": "115In", "quadrupole_coupling_size_MHz": 391, "highest_NQR_line_MHz": 65.2}, "In2": {"Vzz_1e21_V_per_m2": -8.64, "asymmetry": 0.27, "Vzz_axis": "at 17° to its shortest bond (to Ni)", "isotope": "115In", "quadrupole_coupling_size_MHz": 161, "highest_NQR_line_MHz": 26.7}, "In3": {"Vzz_1e21_V_per_m2": -8.35, "asymmetry": 0.24, "Vzz_axis": "at 15° to its shortest bond (to Ni)", "isotope": "115In", "quadrupole_coupling_size_MHz": 156, "highest_NQR_line_MHz": 25.9}}}, "structure": {"cell": {"a": 12.674, "b": 18.848, "c": 4.023}, "sites": [["Mg", "2a", 0, 0, 0], ["Mg", "4g", 0.3112, 0, 0], ["Mg", "4i", 0, 0.1668, 0], ["Mg", "4i", 0, 0.3738, 0], ["Mg", "8p", 0.2437, 0.337, 0], ["Ni", "8q", 0.1454, 0.4038, 0.5], ["In", "2c", 0.5, 0, 0.5], ["In", "8q", 0.1185, 0.2619, 0.5], ["In", "8q", 0.1431, 0.0794, 0.5]], "relaxed_in": "r²SCAN", "starting_structure": "a calculated one from the Alexandria database"}, "ground_state": {"method": "r²SCAN", "program": "our DFT code", "energy_above_hull_meV_per_atom": 40, "magnetic_order": "none"}, "notes_on_the_results": {"notes": ["By Löwdin's projections, In1's p orbital along the axis of Vzz holds 0.88 electrons, and the two across it 1.11 each on average; In2's p orbital along the axis of Vzz holds 0.99 electrons, and the two across it 0.92 each on average; In3's p orbital along the axis of Vzz holds 0.99 electrons, and the two across it 0.92 each on average. These counts move charge from anions to cations, so they compare only between sites with like neighbours, and to about 0.03 electron. In our tests such counts followed large changes of a gradient, but not always those of about 10%.", "At Mg1, Mg2, Mg3, Mg4, Mg5 and Ni, a coarser mesh of k-points may change the gradient by up to a quarter, or by 0.04 × 10²¹ V/m² where it is small."]}, "run_times": {"this_property": ["Our DFT code, r²SCAN single point with electric field gradients, 2 runs (24 atoms): 17 s (180 k-points) and 75 s (400 k-points) on 16 vCPUs.", "Our DFT code, r²SCAN single point (24 atoms, 180 k-points): 22 s on 16 vCPUs (AMD EPYC).", "Together these used 30 vCPU-minutes."]}}